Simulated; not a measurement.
{"formula": "ZrPd5Ga2", "space_group": "I4/mmm", "property": "plasma frequency and Fermi velocity", "method": {"name": "r²SCAN", "program": "The DFT code and BoltzTraP2 26.3.1", "known_error": "In our tests on 28 metals, its plasma frequencies missed the measured ones by 13% in the median and were mostly too high, most of all in the magnets Fe and FeSn, at 1.7 and 2.6 times the measured."}, "notes": ["BoltzTraP2 interpolated the bands from 387 irreducible k-points. The sums over the Fermi surface are at 300 K, without spin–orbit coupling. The plasma frequency is Drude's, unscreened. All electrons are taken to have one mean free path λ, which isn't calculated. Correlations that make electrons heavier are left out."], "values": {"plasma_frequency_eV": 3.59, "rms_fermi_velocity_1e5_m_per_s": 4.75, "resistivity_times_mean_free_path_1e-16_ohm_m2": 20.7, "lowest_plasma_frequency_eV": 2.94, "highest_plasma_frequency_eV": 3.87, "resistivity_times_mean_free_path_along_best_axis_1e-16_ohm_m2": 18.0, "resistivity_times_mean_free_path_along_worst_axis_1e-16_ohm_m2": 29.5}, "structure": {"cell": {"a": 4.057, "c": 14.79}, "sites": [["Zr", "2a", 0, 0, 0], ["Pd", "2b", 0, 0, 0.5], ["Pd", "8g", 0, 0.5, 0.1356], ["Ga", "4e", 0, 0, 0.2543]], "relaxed_in": "r²SCAN", "starting_structure": "a calculated one, made by putting other elements into a structure from the Materials Project or the Crystallography Open Database and relaxing it with the learned potential PET-OMat"}, "ground_state": {"method": "r²SCAN", "program": "dft", "energy_above_hull_meV_per_atom": 24, "magnetic_order": "none"}, "notes_on_the_results": {"notes": ["The plasma frequency is 3.87 eV in the ab plane and 2.94 along c, with a root mean square of 3.59. On their own k-mesh, these sums have 0.33 states per eV and atom at the Fermi level.", "The resistivity times λ is 18.0 × 10⁻¹⁶ Ω m² in the ab plane and 29.5 along c, with a harmonic mean of 20.7."]}, "run_times": {"this_property": ["r²SCAN single point with band energies, 2 runs (8 atoms, 400 k-points): 14 s (bands at 65 k-points) and 21 s (bands at 161 k-points) on 4 vCPUs (AMD EPYC).", "r²SCAN single point with band energies, 3 runs (8 atoms, 400 k-points): from 10 s (bands at 387 k-points) to 12 s (bands at 320 k-points) on 16 vCPUs (AMD EPYC), summing to 34 s.", "BoltzTraP2, band interpolation and Boltzmann transport, 3 runs (8 atoms, 4 bands): from 7 s (65 irreducible k-points) to 10 s (387 irreducible k-points) on 4 vCPUs (AMD EPYC), summing to 26 s.", "Together these used 13 vCPU-minutes."]}}